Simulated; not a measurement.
{"formula": "COSCl2", "space_group": "P2_1/c", "property": "electric field gradients and quadrupole couplings", "method": {"name": "r²SCAN+rVV10", "program": "dft", "known_error": "In our tests on 74 crystals, 83 quadrupole couplings of various elements lay typically 10% from the measured ones, and within 25% four times in five, though small ones can be far off."}, "notes": ["The gradients are for atoms at rest. Vzz is the tensor's principal value of largest size. A coupling is the size of eQVzz/h, for the isotope's tabulated quadrupole moment Q (Stone, IAEA, INDC(NDS)-0833, 2021). A site's number counts its element's sites in the structure's order.", "The remaining notes are on the crystal's structure and ground state.", "In a crystal of molecules, the gap in r²SCAN+rVV10 was typically 35 to 45% narrower than by G₀W₀ in our tests."], "caution": "Some of these results are doubtful; see the notes after them.", "values": {"sites": {"C": {"Vzz_1e21_V_per_m2": -2.94, "asymmetry": 0.41}, "O": {"Vzz_1e21_V_per_m2": -11.8, "asymmetry": 0.08, "isotope": "17O", "quadrupole_coupling_size_MHz": 7.3, "highest_NQR_line_MHz": 2.19}, "S": {"Vzz_1e21_V_per_m2": -29.1, "asymmetry": 0.97, "isotope": "33S", "quadrupole_coupling_size_MHz": 48.8, "highest_NQR_line_MHz": 28.0}, "Cl1": {"Vzz_1e21_V_per_m2": 31.4, "asymmetry": 0.09, "Vzz_axis": "towards a neighbouring C", "isotope": "35Cl", "quadrupole_coupling_size_MHz": 62.0, "highest_NQR_line_MHz": 31.1}, "Cl2": {"Vzz_1e21_V_per_m2": 40.9, "asymmetry": 0.1, "Vzz_axis": "towards a neighbouring S", "isotope": "35Cl", "quadrupole_coupling_size_MHz": 80.8, "highest_NQR_line_MHz": 40.5}}}, "structure": {"cell": {"a": 5.801, "b": 10.454, "c": 6.914, "beta": 97.01}, "sites": [["C", "4e", 0.0326, 0.1624, 0.2446], ["O", "4e", 0.0662, 0.2259, 0.7418], ["S", "4e", 0.2037, 0.57, 0.3505], ["Cl", "4e", 0.2379, 0.0489, 0.358], ["Cl", "4e", 0.4179, 0.7036, 0.4831]], "relaxed_in": "r²SCAN+rVV10", "starting_structure": "a measured one from the Crystallography Open Database"}, "ground_state": {"method": "r²SCAN+rVV10", "program": "dft", "energy_above_hull_meV_per_atom": 98, "magnetic_order": "none"}, "notes_on_the_results": {"notes": ["By Löwdin's projections, Cl1's p orbital along the axis of Vzz holds 1.32 electrons, and the two across it 1.90 each on average; Cl2's p orbital along the axis of Vzz holds 1.24 electrons, and the two across it 1.95 each on average. These counts move charge from anions to cations, so they compare only between sites with like neighbours, and to about 0.03 electron. In our tests such counts followed large changes of a gradient, but not always those of about 10%.", "Where the asymmetry is near 1, Vzz's sign and axis say little.", "The remaining notes are on the crystal's structure and ground state.", "Its volume ends 6% smaller than in the measured structure from which it began. The calculation leaves out thermal and zero-point expansion."]}, "run_times": {"this_property": ["r²SCAN+rVV10 single point with electric field gradients (20 atoms, 108 k-points): 11 s on 16 vCPUs (AMD EPYC).", "r²SCAN+rVV10 single point (20 atoms, 108 k-points): 16 s on 16 vCPUs (Intel Xeon).", "Together these used 7.2 vCPU-minutes."]}}